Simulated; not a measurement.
{"formula": "ScGe", "space_group": "I4_1/amd", "property": "electric field gradients and quadrupole couplings", "method": {"name": "r²SCAN", "program": "dft", "known_error": "In our tests on 74 crystals, 83 quadrupole couplings of various elements lay typically 10% from the measured ones, and within 25% four times in five, though small ones can be far off."}, "notes": ["The gradients are for atoms at rest. Vzz is the tensor's principal value of largest size. A coupling is the size of eQVzz/h, for the isotope's tabulated quadrupole moment Q (Stone, IAEA, INDC(NDS)-0833, 2021)."], "caution": "Some of these results are doubtful; see the notes after them.", "structure": {"origin_choice": 2, "cell": {"a": 3.887, "c": 20.197}, "sites": [["Sc", "8e", 0, 0.25, 0.0685], ["Ge", "8e", 0, 0.25, 0.2053]], "relaxed_in": "r²SCAN", "starting_structure": "a calculated one from the Alexandria database"}, "values": {"sites": {"Sc": {"Vzz_1e21_V_per_m2": -0.25, "asymmetry": 0.92, "Vzz_axis": "at right angles to c", "isotope": "45Sc", "quadrupole_coupling_size_MHz": 1.34, "highest_NQR_line_MHz": 0.261}, "Ge": {"Vzz_1e21_V_per_m2": -9.43, "asymmetry": 0.03, "isotope": "73Ge", "quadrupole_coupling_size_MHz": 44.7, "highest_NQR_line_MHz": 7.45}}}, "ground_state": {"method": "r²SCAN", "program": "dft", "energy_above_hull_meV_per_atom": 24, "magnetic_order": "none"}, "notes_on_the_results": {"notes": ["At Ge, a coarser mesh of k-points may change the gradient by up to a quarter, or by 0.04 × 10²¹ V/m² where it is small.", "Where the asymmetry is near 1, Vzz's sign and axis say little.", "The remaining notes are on the crystal's structure and ground state.", "The crystal lies 24 meV per atom above another structure of this formula, one from the Materials Project in space group Cmcm."]}, "run_times": {"this_property": ["r²SCAN single point with electric field gradients (8 atoms, 2,700 k-points): 13 s on 16 vCPUs (AMD EPYC).", "r²SCAN single point with electric field gradients (8 atoms, 1,600 k-points): 21 s on 4 vCPUs (AMD EPYC).", "Together these used 4.9 vCPU-minutes."]}}